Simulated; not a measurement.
{"series": "The ions of Si(NMe2)₄₋ₙ(OEt)ₙ, in the gas", "what_changes": "the number of NMe2 ligands that OEt replaces, n", "about": "These values are gathered from the members' own records, and the series may have further members that aren't given here. A pair of members is compared in the methods that have both. The methods disagree on it if two put it in opposite orders, each by more than any stated margin, and it's otherwise too close to tell if one is within that margin. Signs are counted likewise. A percentage is null where the mean size is within the margin. Agreement between methods doesn't show that they're right.", "quantities": [{"quantity": "the vertical ionisation energy, in eV", "methods_and_checks": ["Single points in PySCF, in a triple-zeta basis with diffuse functions (quadruple zeta for CCSD(T)), on ωB97X-D3(BJ) structures, with a shared spin–orbit shift and, unless the value is vertical, zero-point energy. A member may never have been made. The check that follows covers only the members that are marked as within it. On 58 measured vertical ionisation energies of main-group molecules (all closed-shell, and mostly halides, hydrides and organics), ωB97M-V is off by a mean of 0.14 eV (1.3%), which passes the limit of 3% that was set beforehand, as do its trends."], "members": [{"member": "Si(NMe2)4", "ωB97M-V": 7.78, "PBE0-D3(BJ)": 7.23, "r²SCAN-D4": 6.87, "B2GP-PLYP-D3(BJ)": 7.41}, {"member": "Si(NMe2)3(OEt)", "ωB97M-V": 7.87, "PBE0-D3(BJ)": 7.39, "r²SCAN-D4": 7.06, "B2GP-PLYP-D3(BJ)": 7.91}, {"member": "Si(OEt)4", "ωB97M-V": 10.04, "PBE0-D3(BJ)": 9.45, "r²SCAN-D4": 8.97, "B2GP-PLYP-D3(BJ)": 9.95}], "agreement": {"margin": 0.05, "all methods": {"on_each_member's_sign": {"agree": 3, "disagree": 0}, "on_each_pair's_order": {"agree": 3, "disagree": 0}}, "PBE0-D3(BJ) against ωB97M-V": {"on_each_member's_sign": {"agree": 3, "disagree": 0}, "on_each_pair's_order": {"agree": 3, "disagree": 0}, "mean_difference": -0.54, "mean_absolute_difference_as_percent_of_the_mean_size": 6.3, "mean_absolute_difference_in_changes_between_members_as_percent_of_their_mean_size": 4.9}, "r²SCAN-D4 against ωB97M-V": {"on_each_member's_sign": {"agree": 3, "disagree": 0}, "on_each_pair's_order": {"agree": 3, "disagree": 0}, "mean_difference": -0.93, "mean_absolute_difference_as_percent_of_the_mean_size": 10.9, "mean_absolute_difference_in_changes_between_members_as_percent_of_their_mean_size": 11.5}, "B2GP-PLYP-D3(BJ) against ωB97M-V": {"on_each_member's_sign": {"agree": 3, "disagree": 0}, "on_each_pair's_order": {"agree": 3, "disagree": 0}, "mean_difference": -0.14, "mean_absolute_difference_as_percent_of_the_mean_size": 1.9, "mean_absolute_difference_in_changes_between_members_as_percent_of_their_mean_size": 18.1}}}, {"quantity": "the adiabatic ionisation energy, in eV", "methods_and_checks": ["Single points in PySCF, in a triple-zeta basis with diffuse functions (quadruple zeta for CCSD(T)), on ωB97X-D3(BJ) structures, with a shared spin–orbit shift and, unless the value is vertical, zero-point energy. A member may never have been made. Each ion has the lowest form that any start reached. Other isomers weren't searched for, and may lie lower. The check that follows covers only the members that are marked as within it. On 34 measured adiabatic ionisation energies of main-group molecules (mostly small hydrides, halides and alkyls, and none of Ga, In, Sn or Zn), ωB97M-V is off by a mean of 0.16 eV (1.6%), which passes the limit of 3% that was set beforehand, as do its trends."], "members": [{"member": "Si(NMe2)4", "ωB97M-V": 7.28, "PBE0-D3(BJ)": 6.97, "r²SCAN-D4": 6.76, "B2GP-PLYP-D3(BJ)": 7.11}, {"member": "Si(NMe2)3(OEt)", "ωB97M-V": 7.26, "PBE0-D3(BJ)": 6.94, "r²SCAN-D4": 6.73, "B2GP-PLYP-D3(BJ)": 7.16}, {"member": "Si(OEt)4", "ωB97M-V": 9.3, "PBE0-D3(BJ)": 9.07, "r²SCAN-D4": 8.8, "B2GP-PLYP-D3(BJ)": 9.36}], "agreement": {"margin": 0.05, "all methods": {"on_each_member's_sign": {"agree": 3, "disagree": 0}, "on_each_pair's_order": {"agree": 2, "disagree": 0, "too_close_to_tell": 1}}, "PBE0-D3(BJ) against ωB97M-V": {"on_each_member's_sign": {"agree": 3, "disagree": 0}, "on_each_pair's_order": {"agree": 2, "disagree": 0, "too_close_to_tell": 1}, "mean_difference": -0.287, "mean_absolute_difference_as_percent_of_the_mean_size": 3.6, "mean_absolute_difference_in_changes_between_members_as_percent_of_their_mean_size": 4.4}, "r²SCAN-D4 against ωB97M-V": {"on_each_member's_sign": {"agree": 3, "disagree": 0}, "on_each_pair's_order": {"agree": 2, "disagree": 0, "too_close_to_tell": 1}, "mean_difference": -0.517, "mean_absolute_difference_as_percent_of_the_mean_size": 6.5, "mean_absolute_difference_in_changes_between_members_as_percent_of_their_mean_size": 1.5}, "B2GP-PLYP-D3(BJ) against ωB97M-V": {"on_each_member's_sign": {"agree": 3, "disagree": 0}, "on_each_pair's_order": {"agree": 2, "disagree": 0, "too_close_to_tell": 1}, "mean_difference": -0.07, "mean_absolute_difference_as_percent_of_the_mean_size": 1.4, "mean_absolute_difference_in_changes_between_members_as_percent_of_their_mean_size": 11.3}}}, {"quantity": "the peak of the total cross section for ionisation by electrons, in Å²", "methods_and_checks": ["The binary-encounter-Bethe (BEB) model, on PySCF's Hartree–Fock orbitals with its threshold moved to DFT's ionisation energy, or on G₀W₀'s levels from ωB97X-D3(BJ). Both have core potentials beyond Ne. On 13 measured peak cross sections of main-group molecules (etchants, CO2 and halides of Si, Ga, Ge and Sn), BEB on Hartree–Fock's levels is off by a mean of 1.54 Å² (20.6%), and it misses the limits that were set beforehand (20% in values, 50% in their differences, and 85% of those with the right sign). On those 13, BEB on G₀W₀'s levels is off by 22.7%, and misses the limits too. On 7 more (alcohols, oxides of nitrogen and C2H2), which are too few to judge, the two are off by 12.5% and 20.6%, or 16.1% and 19.5% with a rough value for SiMe4."], "members": [{"member": "Si(NMe2)4", "BEB on Hartree–Fock's levels": 33.5, "BEB on G₀W₀'s levels": 38.3}, {"member": "Si(NMe2)3(OEt)", "BEB on Hartree–Fock's levels": 32.2, "BEB on G₀W₀'s levels": 36.9}, {"member": "Si(OEt)4", "BEB on Hartree–Fock's levels": 29.2, "BEB on G₀W₀'s levels": 33.1}], "agreement": {"BEB on G₀W₀'s levels against BEB on Hartree–Fock's levels": {"on_each_member's_sign": {"agree": 3, "disagree": 0}, "on_each_pair's_order": {"agree": 3, "disagree": 0}, "mean_difference": 4.47, "mean_absolute_difference_as_percent_of_the_mean_size": 14.1, "mean_absolute_difference_in_changes_between_members_as_percent_of_their_mean_size": 20.9}}}, {"quantity": "the mean static electronic polarisability, in Å³", "methods_and_checks": ["ωB97M-V without its VV10 term, in PySCF, with all electrons in x2c-TZVPPall and diffuse functions. The polarisability is the electronic part alone, from the dipole in small static fields. The check that follows covers only the members that are marked as within it. On 16 measured polarisabilities (of hydrides, halides, three metallocenes and OsO4), ωB97M-V is off by a mean of 0.31 Å³ (3.6%), which passes the limit of 6% that was set beforehand, as do its trends."], "members": [{"member": "Si(NMe2)4", "ωB97M-V": 23.6}, {"member": "Si(NMe2)3(OEt)", "ωB97M-V": 22.7}, {"member": "Si(OEt)4", "ωB97M-V": 20.2}]}]}